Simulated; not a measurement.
{"formula": "V5Ge3", "space_group": "I4/mcm", "property": "relaxed structure and ground state", "method": {"name": "AM05", "program": "VASP 6.6.1", "in_general": "The crystal is relaxed with density functional theory in VASP, a plane-wave PAW code, using AM05, a GGA functional, with spin. DFT starts from a learned potential's guess (PET-MAD or PET-OMat) where that lies near the starting structure, and from the starting structure too where the guess goes far. A few collinear magnetic orders are tried wherever a moment survives, and the relaxation keeps the starting symmetry unless such an order lowers it. All this is at 0 K, for perfectly ordered crystals, without zero-point energy, spin–orbit coupling, a Hubbard U or long-range dispersion forces. VASP gives the energies, forces and stresses, and our own optimiser moves the atoms and the cell, with the stress corrected for the finite cutoff."}, "values": {"volume_Å3_per_atom": 13.34, "density_g_per_cm3": 7.35, "formation_energy_eV_per_atom": -0.449, "band_gap_eV": 0.0, "magnetic_order": "none"}, "structure": {"cell": {"a": 9.458, "c": 4.772}, "sites": [["V", "4b", 0, 0.5, 0.25], ["V", "16k", 0.0757, 0.2285, 0], ["Ge", "4a", 0, 0, 0.25], ["Ge", "8h", 0.166, 0.666, 0]], "relaxed_in": "AM05", "starting_structure": "a calculated one from the Materials Project", "before_relaxation": {"space_group": "I4/mcm", "cell": {"a": 9.576, "c": 4.853}, "sites": [["V", "4b", 0, 0.5, 0.25], ["V", "16k", 0.0749, 0.2286, 0], ["Ge", "4a", 0, 0, 0.25], ["Ge", "8h", 0.1664, 0.6664, 0]]}}, "notes_on_the_results": {"notes": ["Relaxed V₅Ge₃: space group I4/mcm, 16 atoms in the primitive cell, 13.34 Å³ per atom, 7.35 g/cm³", "Neighbours: V1 has 10 V (2 at 2.39 and 8 at 2.92 Å) and 4 Ge at 2.52 Å. V2 has 6 Ge at 2.49 to 2.72 Å and 9 V at 2.62 to 3.22 Å. Ge1 has 2 Ge at 2.39 Å and 8 V at 2.57 Å. Ge2 has 10 V at 2.49 to 2.72 Å.", "Formation energy: −0.449 eV per atom, from bcc V (space group Im-3m) and Ge (space group Fd-3m).", "Magnetism: no moments. No lower state came from starting with parallel or opposed spins.", "Band gap (AM05): none, so it is a metal. The density of states at the Fermi level, averaged over about 0.1 eV, is 0.58 per eV per atom."]}, "run_times": {"this_calculation": ["VASP, AM05 single point, 9 runs: from 47 s (16 atoms, 24 k-points, spin-polarised, light settings) to 11 min (32 atoms, 80 k-points, spin-polarised, light settings) on 32 vCPUs, summing to 29 min.", "The learned potential PET-OMat, finite-difference Hessian to precondition DFT's relaxation (16 atoms): 11 s on 4 vCPUs (Intel Xeon).", "VASP, AM05 relaxation (16 atoms, 96 k-points, 4 steps): 5.0 min on 32 vCPUs (AMD EPYC).", "VASP, AM05 single point with band energies (16 atoms, 256 k-points, bands at 82 k-points): 6.8 min on 32 vCPUs (Intel Xeon).", "Together these used 22 vCPU-hours."]}}